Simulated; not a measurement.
{"property": "binding of a point defect to a dislocation", "host": "CdTe", "host_structure": "zinc-blende", "dislocation": "30° Shockley partial", "burgers_vector": "1/6⟨112⟩, 2.68 Å long", "line": "⟨110⟩", "glide_plane": "{111}", "core": "Cd core", "form": "glide set, unreconstructed", "defect": "Te vacancy", "series": ["Substitutes for Te, and its vacancy, at the 30° Shockley partial (Cd core) in CdTe, by defect", "Te vacancy at the dislocations of CdTe, by dislocation"], "definition": "The defect's energy in the perfect crystal less that at its best place found at the core, each over the same cell without it, so that a positive value means attraction. The defect is defined by the atoms added and removed, and may take any shape. The main value has the Fermi level at the middle of each method's own gap, and on each side the charge that HSE06 makes stable there, among those found. The cores' own bands keep their filling.", "cell": "A periodic cell of 576 atoms, 18.5 Å long along the line, has two straight dislocations of opposite sign, joined by a ribbon of intrinsic stacking fault. Each lies 22 Å from the nearest other, and the cell was strained to cancel its mean stress, except along the line. The two cores are chemically unlike, and can carry opposite charges, which shifts each one's electrostatic potential. One dislocation takes the defect.", "method": "Plane-wave PAW DFT in our DFT code, at 0 K, with no vibrations or spin–orbit coupling. Every run has a cutoff of 330 eV (the middle of its fade, and below the program's default for many elements), with our DFT code's larger frozen core for Cd and Te, and Gaussian smearing of 0.01 eV. r²SCAN relaxed the structures, at its own lattice. The values in HSE06 and a dielectric-dependent r²SCAN hybrid (13.3% exact exchange, which is 1/ε∞ in r²SCAN) are single points on those. Each supercell's energy follows our DFT code's search for lower electronic states, magnetic ones included. The reference is a perfect supercell of 576 atoms with the same length along the line. Forces are under 0.02 eV/Å, at the k-point (¼, ¼, ¼). Charged cells have Kumagai and Oba's correction, with r²SCAN's static permittivity (a mean of 10.7), and the two cells are aligned by the potential at the atoms farthest from the cores. A charge counts only where our own test finds its carriers bound to the defect, and not spread through the cell or along a core. A carrier that only a hybrid's own relaxation would trap is missed.", "search": "At the core the learned potential PET-MAD made 57 relaxations, from unlike sites and from random leaps. At each charge of the main search another learned potential relaxed 36 starts. In 80 more in all, a neighbour had filled the vacancy. DFT relaxed 29 structures: the lowest of those and some sites picked for their strain or bonding, and at other charges its own lowest and some with a bond opened, and some for their likeness to the crystal's best. The perfect crystal was searched likewise, with 16 in DFT.", "known_errors": "This kind of calculation missed its small check against measurements. In Si, r²SCAN binds neutral O 44% and neutral B 90% more strongly than measured, and neutral Au 53% more weakly, though measurements average over sites. A weaker check of sites, mostly against images of nitride alloys, passed with 9 of 10: in eight cases in GaN, AlN and diamond (four from one experiment) r²SCAN puts the solute on the observed side of the core, as its size alone would, and in GaN it picks the dislocation that gathers more Al, but not the one that gathers more Mg. Binding energies in other hosts, and the charge levels, are unchecked. In 15 repeats, a cell with 1.8 times the atoms changed r²SCAN's binding by 0.025 eV (3%) on average, and by up to 0.08 eV (20%) for a charged dopant in GaAs. In 5, a longer line changed it by 0.016 eV (1%) on average. In 29 random cases, two searches from different seeds, one twice as wide and neither with exchanges of atoms, gave main values within 0.05 eV in 25. For a vacancy and an interstitial in SiC they differed by 0.6 and 0.7 eV (19 and 66%). In 6 cases the energy at some charge differed by over 0.1 eV, so the other charges and the levels are less sure. On 67 bindings in 14 semiconductors, r²SCAN in VASP differed by 0.024 eV (2%) on average, and at most by 0.18 eV (43%), for Cu in InP. That leaves out five in which VASP ended in another spin state, and those in which it gave no value. In 58 tests of r²SCAN, PBEsol and RPBE on small cells, these settings gave forces within 0.5% of those at 600 eV with the default cores.", "charge": {"at_the_core": 0, "in_the_perfect_crystal": 2}, "binding_energy_eV": {"r²SCAN": 0.33, "HSE06": -0.06, "dielectric-dependent r²SCAN hybrid": 0.09}, "by_charge": {"+2": {"r²SCAN at the core": "4 Cd at 3.51–3.70 Å from the defect's middle, 0.0 μB", "r²SCAN in the perfect crystal": "4 Cd at 3.58–3.59 Å from the defect's middle, 0.0 μB"}, "+1": {"r²SCAN at the core": "not calculated", "r²SCAN in the perfect crystal": "2 Cd at 2.53–2.57 Å from the defect's middle, 1.0 μB, and metastable, as freeing carriers to a band gains 0.15 eV"}, "0": {"r²SCAN at the core": "3 Cd at 1.58–2.33 Å from the defect's middle, 0.0 μB", "r²SCAN in the perfect crystal": "2 Cd at 1.94–1.97 Å from the defect's middle, 0.0 μB", "binding_eV": {"r²SCAN": 0.72, "HSE06": 0.67}}, "−1": {"r²SCAN at the core": "3 Cd at 2.11–2.18 Å from the defect's middle, 1.0 μB", "r²SCAN in the perfect crystal": "4 Cd at 2.09–2.13 Å from the defect's middle, 1.0 μB, and metastable, as freeing carriers to a band gains 0.31 eV"}, "−2": {"r²SCAN at the core": "2 Cd + 2 Te at 0.97–3.04 Å from the defect's middle, 0.0 μB", "r²SCAN in the perfect crystal": "4 Cd at 2.14–2.17 Å from the defect's middle, 0.0 μB, and metastable, as freeing carriers to a band gains 0.36 eV"}}, "charge_levels": {"about": "Transitions between the charges that count, in eV above the perfect crystal's valence edge, so with no shallow, hydrogen-like ones. HSE06 has only the charges that r²SCAN makes stable in or near its gap, at the core or in the crystal. The core's are given only within the window in which the clean core stays neutral, as judged by the clean array's bands and by opening or forming a bond to trap two carriers, with like trials of one.", "r²SCAN": {"crystal's_gap": 1.17, "in_the_perfect_crystal": {"+2/0": 0.78}, "window": [1.12], "at_the_core": {"0/−2": 1.0}, "binding_eV_with_the_Fermi_level_at_the_window's_ends": [-0.12]}, "HSE06": {"crystal's_gap": 1.52, "in_the_perfect_crystal": {"+2/0": 1.12}, "window": [1.46], "at_the_core": {"+2/0": 0.6, "0/−2": 1.31}}}, "by_place": {"about": "r²SCAN's binding at each unlike place that it relaxed, with the charge 0 there and in the perfect crystal. It leaves out 1 where the defect didn't hold that charge or the other dislocation changed, which may be lower.", "columns": ["x from the core's middle (Å)", "y", "the clean site's volume (% over the crystal's)", "nearest atoms", "binding (eV)"], "rows": [[0.0, 2.7, -1.3, "3 Cd at 1.58–2.33 Å from the defect's middle", 0.72], [2.4, -1.1, 3.3, "2 Cd at 2.09–2.51 Å from the defect's middle", 0.53], [2.2, -1.0, 3.3, "2 Cd at 1.59–2.25 Å from the defect's middle", 0.42], [0.8, -0.3, 3.3, "1 Cd + 2 Te at 0.97–3.05 Å from the defect's middle", 0.35], [0.0, 2.9, -1.3, "4 Cd at 3.07–3.55 Å from the defect's middle", 0.08], [-6.3, -1.1, -0.1, "4 Cd at 3.51–3.93 Å from the defect's middle", -0.06], [4.0, 2.7, 0.2, "4 Cd at 3.43–3.76 Å from the defect's middle", -0.25], [-3.9, 2.7, -0.5, "4 Cd + 1 Te at 3.53–4.27 Å from the defect's middle", -0.32]]}, "structures_in_r²SCAN": {"about": "Of the main states. Atoms are given in Å from the middle of the defect, with z along the line, and at the core y normal to {111}. The crystal's nearest neighbours are 2.84 Å apart.", "clean_core": {"period_ang": 4.64, "in_9.27_ang_of_line": {"rings_of_3_4_5_or_7_atoms": {}, "atoms_without_their_four_usual_neighbours": {"Cd bonded to 3 Te": 2}}, "shortest_and_longest_bonds_ang": {"Cd–Te": [2.75, 2.91]}, "least_and_greatest_bond_angle_deg": [93, 125]}, "at_the_core": {"ang_from_the_core's_middle": 2.7, "side": "the extra half-plane's (compressed)", "clean_site's_Voronoi_volume_percent_over_the_crystal's": -1.3, "clean_site's_neighbours": {"Cd": 4}, "nearest_atoms": "3 Cd at 1.58–2.33 Å from the defect's middle", "ang_off_its_site": 0.18, "host_atoms_that_moved_over_0.3_bonds": 1, "moment_added_to_the_cell_muB": 0.0, "atoms": ["Cd 0.16 -1.51 -0.43", "Cd -0.85 0.83 -1.86", "Cd 2.12 0.82 -0.54", "Cd -1.73 1.30 2.92", "Te -1.94 -3.46 0.60", "Te 3.67 0.01 1.78", "Te -3.65 0.05 -1.95", "Te 2.11 -3.64 -0.79", "Te 2.58 3.64 -0.26", "Te -1.27 3.65 -2.25", "Te 0.03 0.15 -4.57", "Te 0.03 0.12 4.70", "Te 3.89 -0.03 -2.66", "Te -1.34 3.93 2.31", "Cd 3.63 -2.82 1.50", "Cd -3.62 -2.77 -1.63", "Te -4.09 -0.04 2.61"]}, "in_the_perfect_crystal": {"nearest_atoms": "4 Cd at 3.58–3.59 Å from the defect's middle", "ang_off_its_site": 0.0, "host_atoms_that_moved_over_0.3_bonds": 0, "moment_added_to_the_cell_muB": 0.0, "charge_correction_eV": 0.25, "atoms": ["Cd -1.69 1.20 -2.92", "Cd -1.69 1.19 2.92", "Cd 3.38 1.20 0.00", "Cd 0.00 -3.59 0.00", "Te 0.04 -0.03 -4.68", "Te 0.04 -0.03 4.68", "Te -1.33 3.86 2.31", "Te -1.33 3.86 -2.31", "Te 2.67 3.86 0.00", "Te -4.09 -0.03 2.31", "Te -4.09 -0.03 -2.31", "Te 4.05 -0.03 2.38", "Te 1.38 -3.81 -2.38", "Te 4.05 -0.03 -2.38", "Te -2.75 -3.81 0.00", "Te 1.38 -3.81 2.38"]}}, "run_times": ["r²SCAN relaxation of the host alone in the dipole's cell, with a search for lower electronic states, in our DFT code (576 atoms): 81 s on one H200.", "a search of a defect's sites and shapes, with the learned potential PET-MAD, 2 runs (576 atoms): 233 to 302 s each on 16 vCPUs (AMD EPYC).", "r²SCAN relaxation of the defect in the dipole's cell, with a search for lower electronic states, in our DFT code, 29 runs (575 atoms): 67 to 492 s each on one H100.", "relaxations with a learned potential, and not DFT, 15 runs (575 atoms): 6 to 24 s each on one shared H100.", "HSE06 single point of the defect in the dipole's cell, with a search for lower electronic states, in our DFT code, 4 runs (575 atoms): 178 to 181 s each on one H100.", "HSE06 single point of the host alone in the dipole's cell, with a search for lower electronic states, in our DFT code (576 atoms): 143 s on one H200.", "r²SCAN relaxation of carriers that the clean core traps, in the dipole's cell, with a search for lower electronic states, in our DFT code, 2 runs (576 atoms): 77 to 381 s each on one H200.", "r²SCAN relaxation of carriers that the clean core traps, in the dipole's cell, with a search for lower electronic states, in our DFT code, 4 runs (576 atoms): 81 to 231 s each on one H100.", "dielectric-dependent r²SCAN hybrid single point of the defect in the dipole's cell, with a search for lower electronic states, in our DFT code (575 atoms): 246 s on one H100.", "dielectric-dependent r²SCAN hybrid single point of the host alone in the dipole's cell, with a search for lower electronic states, in our DFT code (576 atoms): 204 s on one H200.", "r²SCAN relaxation of the host alone in the perfect supercell, with a search for lower electronic states, in our DFT code (576 atoms): 61 s on one H100.", "r²SCAN relaxation of the defect in the perfect supercell, with a search for lower electronic states, in our DFT code, 16 runs (575 atoms): 71 to 184 s each on one H100.", "HSE06 single point of the defect in the perfect supercell, with a search for lower electronic states, in our DFT code, 3 runs (575 atoms): 177 to 183 s each on one H100.", "HSE06 single point of the host alone in the perfect supercell, with a search for lower electronic states, in our DFT code (576 atoms): 135 s on one H200.", "dielectric-dependent r²SCAN hybrid single point of the defect in the perfect supercell, with a search for lower electronic states, in our DFT code (575 atoms): 248 s on one H100.", "dielectric-dependent r²SCAN hybrid single point of the host alone in the perfect supercell, with a search for lower electronic states, in our DFT code (576 atoms): 201 s on one H200."]}